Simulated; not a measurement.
{"formula": "AgS2IO8", "space_group": "C2/m", "property": "refractive index and optical absorption", "method": {"name": "r²SCAN+rVV10 by independent particles, moved to HSE06's gap, without excitons, local fields, phonons or spin–orbit coupling", "program": "dft", "known_error": "In our tests on 54 crystals with direct gaps over 1.2 eV, it missed the refractive index measured below the gap by 3% on average, while Abbe numbers were about a quarter too high, and absorption near the edge was often only half the measured."}, "notes": ["If p, d or f levels of I form a band edge, spin–orbit coupling mixes them, which can brighten a weak or forbidden transition, though not one that parity forbids, and can shrink the spread between polarisations.", "The onsets share the error of HSE06's gap. In our tests on 80 compounds of Cu or Ag, HSE06 missed the measured gap by 0.35 eV on average, and was usually too narrow.", "Coordinates of k are in the reciprocal axes of the conventional cell.", "The remaining notes are on the crystal's structure and ground state.", "r²SCAN+rVV10 puts Cu's and Ag's filled d levels too high, so such a compound's gap is typically 0.8 to 1.5 eV too narrow, and can close.", "With spin–orbit coupling a gap in r²SCAN+rVV10 is usually too narrow, so it needn't be nearer the real one than the gap without."], "caution": "Some of these results are doubtful; see the notes after them.", "values": {"refractive_index_at_long_wavelengths": 1.9, "electronic_permittivity": 3.62, "refractive_index_at_589_nm": 1.96, "refractive_index_at_589_nm_by_polarisation": {"nearly perpendicular to the bc plane": 1.69, "along b": 2.04, "at 5° from c": 2.11}, "birefringence_at_long_wavelengths": 0.37, "birefringence_at_589_nm": 0.426, "abbe_number": 22, "onset_of_direct_absorption_at_1_per_μm_eV": 3.36, "onset_above_band_gap_eV": 0.27, "onset_of_direct_absorption_at_10_per_μm_eV": 4.13, "direct_absorption_at_589_nm_per_μm": 0, "efficiency_of_an_ideal_solar_cell_0.5_μm_thick_by_direct_absorption_percent": 1.3}, "structure": {"cell": {"a": 9.578, "b": 5.223, "c": 7.788, "beta": 121.98}, "sites": [["Ag", "2a", 0, 0, 0], ["S", "4i", 0.3963, 0, 0.2027], ["I", "2c", 0, 0, 0.5], ["O", "4i", 0.2772, 0, 0.2635], ["O", "4i", 0.3356, 0, 0.9897], ["O", "8j", 0.0136, 0.2695, 0.2998]], "relaxed_in": "r²SCAN+rVV10", "starting_structure": "a guess, made by putting other elements into another crystal's structure, and relaxing or resizing it with learned potentials"}, "ground_state": {"method": "r²SCAN+rVV10", "program": "dft", "energy_above_hull_meV_per_atom": 0, "magnetic_order": "none"}, "notes_on_the_results": {"notes": ["Every transition is moved up by 1.26 eV, which makes the least direct gap 3.27 eV, as in HSE06. The band gap in HSE06 is 3.10 eV, and without phonons nothing is absorbed between the two.", "The transition across r²SCAN+rVV10's least direct gap, at the zone-boundary point k = (0, 0, 0.5), is forbidden or nearly so: its Kane energy 2|p|²/m is under 0.01 eV. No transition at that point up to 3.0 eV higher has a mean Kane energy of 1 eV.", "Some polarisation reaches 1 per μm at 3.35 eV, and at 4.22 eV all of them do, a spread of 0.87 eV. The first polarisation lies at 16° from c and the last nearly perpendicular to the bc plane, 81° apart. In between, the strongest absorption falls back to 1.0 per μm, at 3.77 eV.", "Up to 10 eV, the mean ε₂, smoothed by 0.1 eV, has peaks of 1.6 at 4.4 eV, 3.7 at 5.1 eV, 3.1 at 6.6 eV and 2.1 at 8.0 eV.", "Sunlight (AM1.5G) offers 1.4 mA/cm² above the band gap of 3.10 eV, of which a film 500 nm thick on a mirror, with no reflection at its front, absorbs 0.5 by direct transitions. With only the radiative loss of a perfect absorber with that gap, a film's efficiency would be 1.3%.", "Spin–orbit coupling, which is left out, narrows the least direct gap by 0.12 eV, and may move the onsets by as much.", "The remaining notes are on the crystal's structure and ground state.", "The crystal's relaxation began in space group C2 with 12 atoms in the primitive cell, and ended within 0.03 Å of the higher symmetry of space group C2/m.", "The crystal's strongest bonds, judged by their lengths, formed layers before its relaxation, and now form a three-dimensional network."]}, "run_times": {"this_property": ["HSE06 single point with band energies (12 atoms, 60 k-points, bands at 7 k-points): 38 s on 16 vCPUs (Intel Xeon).", "r²SCAN+rVV10 single point with independent-particle optics (12 atoms, 108 k-points, 85 bands, k·p interpolation between the k-points): 74 s on 4 vCPUs (Intel Xeon).", "r²SCAN+rVV10 single point with independent-particle optics (12 atoms, 108 k-points, 1 k-point for the optics, 18 empty bands): 52 s on 4 vCPUs (Intel Xeon).", "Together these used 19 vCPU-minutes."]}}